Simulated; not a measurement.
{"formula": "NaAlSiO4", "space_group": "P2_13", "property": "Seebeck coefficient against doping and temperature", "of": {"carriers": "electrons"}, "method": {"name": "Boltzmann equation at a constant relaxation time, on r²SCAN's bands with spin–orbit coupling", "program": "The DFT code and BoltzTraP2 26.3.1", "known_error": "In our only tests with gaps over 1 eV in r²SCAN, on three oxides and TiCoSb, whose gaps reach 2.2 eV, it fell short of all 14 measured coefficients, typically by a third."}, "notes": ["BoltzTraP2 interpolated the bands from 24 k-points that symmetry leaves distinct, and misses further points near the edges by about 4 meV.", "Each mass is that of one parabolic band with as many electrons and the same conductivity or Seebeck coefficient.", "While one sign of carrier conducts, the coefficient depends on how the relaxation time changes with energy, and not on its length. The second set of values has scattering in proportion to the density of states, which in doped crystals missed measurements by more, nearly always falling short, and sometimes had the wrong sign.", "The highest power factor is sought among the dopings of 10¹⁷ to 10²¹ per cm³ that give the coefficient the carriers' own sign, and leave the Fermi level within 0.5 eV of the gap.", "Doping only moves the Fermi level in the static crystal's bands, which is crude at 10²¹ per cm³. Phonon drag and polarons are left out, and whether the crystal can be so doped or so heated isn't calculated.", "The remaining notes are on the crystal's structure and ground state.", "A real form can lie above another if it is made at high pressure or temperature. DFT can also misrank two forms, as r²SCAN puts rutile above anatase, and hcp Co above bcc.", "The gap in r²SCAN is typically 20 to 30% too narrow, by our tests."], "caution": "Some of these results are doubtful; see the notes after them.", "values": {"net_doping_per_cm3": [1e+18, 1e+19, 1e+20, 1e+21], "seebeck_coefficient_microvolt_per_K": {"300 K": [-409, -218, -69, null], "600 K": [-498, -302, -127, null], "900 K": [-552, -355, -171, null]}, "seebeck_coefficient_with_scattering_by_density_of_states_microvolt_per_K": {"300 K": [-361, -176, -44, null], "600 K": [-450, -256, -90, null], "900 K": [-503, -307, -129, null]}, "conductivity_over_relaxation_time_1e18_per_ohm_m_s": {"300 K": [0.054, 0.54, 5.2, null], "600 K": [0.053, 0.53, 5.1, null], "900 K": [0.052, 0.52, 5.1, null]}, "fermi_level_above_the_conduction_band_bottom_eV": {"300 K": [-0.06, 0.01, 0.15, null], "600 K": [-0.17, -0.04, 0.13, null], "900 K": [-0.3, -0.12, 0.1, null]}, "conductivity_mass_in_electron_masses": {"300 K": [0.52, 0.52, 0.54, null], "600 K": [0.53, 0.53, 0.55, null], "900 K": [0.54, 0.55, 0.56, null]}, "seebeck_mass_in_electron_masses": {"300 K": [0.52, 0.52, 0.51, null], "600 K": [0.52, 0.52, 0.52, null], "900 K": [0.53, 0.53, 0.53, null]}, "highest_power_factor_over_relaxation_time_1e10_W_per_m_K2_s": {"300 K": 3.0, "600 K": 8.3, "900 K": 16}, "doping_at_that_power_factor_per_cm3": {"300 K": 3e+19, "600 K": 1e+20, "900 K": 2e+20}, "seebeck_coefficient_at_that_power_factor_microvolt_per_K": {"300 K": -138, "600 K": -130, "900 K": -121}, "gap_of_these_bands_eV": 5.17}, "structure": {"cell": {"a": 7.335}, "sites": [["Na", "4a", 0.2732, 0.2732, 0.2732], ["Al", "4a", 0.7843, 0.7843, 0.7843], ["Si", "4a", 0.5226, 0.5226, 0.5226], ["O", "4a", 0.6486, 0.6486, 0.6486], ["O", "12b", 0.0277, 0.372, 0.8343]], "relaxed_in": "r²SCAN", "starting_structure": "a calculated one from the Materials Project"}, "ground_state": {"method": "r²SCAN", "program": "dft", "energy_above_hull_meV_per_atom": 18, "magnetic_order": "none"}, "notes_on_the_results": {"notes": ["The bands have a gap of 5.17 eV, against a gap of 5.18 eV without spin–orbit coupling.", "Within 0.3 eV of their bottom, the conduction bands have minima at Γ (one valley).", "A null Seebeck coefficient at one doping is where the Fermi level would lie over 0.5 eV beyond the gap, which wasn't calculated.", "The remaining notes are on the crystal's structure and ground state.", "The crystal lies 18 meV per atom above another structure of this formula, a measured one (COD 2100988) in space group Pca2_1."]}, "run_times": {"this_property": ["r²SCAN+SOC single point with band energies, 3 runs (28 atoms, 3×3×3 k-mesh): from 23 s (bands at 3 k-points) to 2.1 min (bands at 42 k-points) on 16 vCPUs (Intel Xeon), summing to 2.9 min.", "BoltzTraP2, band interpolation and Boltzmann transport (28 atoms, 28 bands, 24 irreducible k-points): 6 s on 4 vCPUs (AMD EPYC).", "BoltzTraP2, band interpolation and search for valleys (28 atoms, 28 bands, 24 irreducible k-points): 3 s on 4 vCPUs (AMD EPYC).", "Together these used 47 vCPU-minutes."]}}